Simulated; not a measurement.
{"formula": "ZnCr2S4", "space_group": "Fd-3m", "property": "the electronic and static permittivities, Born charges and optical vibrations at Γ", "method": {"name": "the dielectric response, starting from the crystal as relaxed in PBEsol", "program": "our DFT code", "run_in": "PBEsol", "as_run": ["Our DFT code calculated the response to a field and the vibrations at Γ by perturbation theory in PBEsol, for the relaxed crystal, in its magnetic order and averaged over that order's domains."], "by_quantity": ["birefringence: PBEsol, of the electrons alone, at long wavelengths; in size", "refractive index: PBEsol, of the electrons alone, at long wavelengths"], "in_general": "Perturbation theory gives the electronic permittivity and, except in most magnets, the Born charges. Where it can't take the ground state's functional, another stands in. Harmonic vibrations give the ions' part. Against measurements, r²SCAN's electronic permittivity was typically 5% off (HSE06's 2%), at worst 31% high or 66% low, and the top frequency 3%. Across 120 crystals, r²SCAN's static permittivity was typically 4% off below 20, and 21% above. Our DFT code gives the electrons' response and force constants. A repeat uses VASP. Our own scripts take slopes where runs give only forces or Berry phases, impose symmetry and sum rules, find the modes, and apply Gonze and Lee's formulas.", "caveats": ["In our tests r²SCAN's ε∞ was 7% above measurement in GaAs, but 29% in Cu₂O, whose band edge has d states."]}, "notes": ["Our DFT code calculated the response to a field and the vibrations at Γ by perturbation theory in PBEsol, for the relaxed crystal, in its magnetic order and averaged over that order's domains."], "caution": "Some of these results are doubtful; see the notes after them.", "structure": {"origin_choice": 2, "cell": {"a": 9.849}, "sites": [["Zn", "8a", 0.125, 0.125, 0.125], ["Cr", "16d", 0.5, 0.5, 0.5], ["S", "32e", 0.2599, 0.2599, 0.2599]], "relaxed_in": "PBEsol", "starting_structure": "a measured one from the Crystallography Open Database"}, "values": {"electronic_permittivity": 11.83, "static_permittivity": 14.3, "refractive_index": 3.439, "birefringence": 0, "lowest_optical_vibration_at_Γ_in_cm⁻¹": 113, "highest_vibration_at_Γ_without_the_longitudinal_shift_in_cm⁻¹": 389, "highest_vibration_at_Γ_with_the_longitudinal_shift_in_cm⁻¹": 389}, "notes_on_the_results": {"notes": ["Electronic permittivity ε∞, with the ions held: 11.83. Well below the gap and above the vibrations, the mean gives a refractive index of 3.439. In PBEsol, whose gaps are usually too narrow, the least direct gap is only 0.62 eV, so the index and the figures that follow from it may be too large. In our tests r²SCAN's ε∞ was 7% above measurement in GaAs, but 29% in Cu₂O, whose band edge has d states.", "Born charges in e, as means over directions: Zn +2.11, Cr +2.08 (principal values +1.36, +1.36 and +3.54), S −1.57.", "Static permittivity, with the ions free and the cell held: 14.3. Of the 2.48 that the ions add to the mean, 1.66 comes from the vibration at 332 cm⁻¹ (kinetic energy 52% Cr and 48% S), 0.29 from that at 113 cm⁻¹ (42% Zn, 30% Cr and 28% S) and 0.28 from that at 241 cm⁻¹ (52% Cr, 33% Zn and 15% S). The polar vibrations' mean frequency, weighted by what each adds and taken over inverse squares, is 237 cm⁻¹.", "Optical vibrations at Γ, without the longitudinal shift, in cm⁻¹: 113* (×3), 133 (×3), 134 (×3), 191 (×2), 241* (×3), 247 (×3), 260 (×2), 263, 291 (×3), 309 (×3), 313 (×2), 332* (×3), 355 (×3), 380* (×3), 384, 389. Those marked * are infrared-active. The lowest one's kinetic energy is 42% Zn, 30% Cr and 28% S, and the highest one's 100% S. With the field that a long polar wave brings, the polar vibrations reach 387 cm⁻¹ at most, so the highest frequency is still the 389 of one that isn't polar."], "on_the_method": {"caveats": ["In PBEsol, whose gaps are usually too narrow, the least direct gap is only 0.62 eV, so the index and the figures that follow from it may be too large."]}}, "run_times": {"this_calculation": ["Our DFT code, PBEsol DFPT Γ-point phonons, permittivity and Born charges with their ground state (28 atoms, 96 k-points, 384-point k-mesh for the field's response in a reduced basis, spin-polarised): 34 min on 32 vCPUs (AMD EPYC)."]}}